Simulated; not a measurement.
{"formula": "K2Tl2PtO6", "space_group": "C2/m", "property": "spin–orbit splittings at the band edges", "method": {"name": "r²SCAN with spin–orbit coupling", "program": "dft", "known_error": "In our tests on 11 semiconductors with no atom heavier than tellurium, r²SCAN's split-off energies were typically 5% under the measured ones (in Carrier and Wei, arXiv:cond-mat/0403409), while its gaps are usually too narrow, and its spin splittings have had only one test against measurement (Sakano et al., arXiv:1205.3005)."}, "notes": ["The bands, and so the gap, were made self-consistent with spin–orbit coupling, with no atom moved.", "The crystal has an inversion, which with time reversal keeps every level twofold, so no band's spins are split.", "Coordinates of k are in the reciprocal axes of the conventional cell.", "The remaining notes are on the crystal's structure and ground state.", "In our tests on compounds of Rh, Ir, Pd, Pt or Au with oxygen or a halogen, the gap in r²SCAN was typically 30 to 50% narrower than HSE06's, which may itself be too wide."], "structure": {"cell": {"a": 5.843, "b": 9.894, "c": 6.423, "beta": 107.74}, "sites": [["K", "4g", 0, 0.1696, 0], ["Tl", "4h", 0, 0.3353, 0.5], ["Pt", "2c", 0, 0, 0.5], ["O", "4i", 0.232, 0, 0.3236], ["O", "8j", 0.206, 0.1491, 0.6782]], "relaxed_in": "r²SCAN", "starting_structure": "a calculated one from the Alexandria database"}, "values": {"r²SCAN_gap_without_the_coupling_eV": 1.49, "r²SCAN_gap_with_the_coupling_eV": 1.44, "valence_top_at": "zone-boundary point k = (0, 1, 0.5)", "conduction_bottom_at": "Γ", "valence_spin_splitting_meV": 0, "valence_spin_splitting_coefficient_α_eV_Å": 0, "conduction_spin_splitting_meV": 0, "conduction_spin_splitting_coefficient_α_eV_Å": 0}, "ground_state": {"method": "r²SCAN", "program": "dft", "energy_above_hull_meV_per_atom": 0, "magnetic_order": "none"}, "notes_on_the_results": {"notes": ["Without the coupling, neither edge is a threefold level that lies clear of the other bands, so no split-off energy is given."]}, "run_times": {"this_property": ["r²SCAN+SOC single point with band energies (11 atoms, 60 k-points, with a search for the band edges over many further k-points): 17 s on 16 vCPUs (Intel Xeon)."]}}